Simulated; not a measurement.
{"formula": "Ta4AlC3", "space_group": "P6_3/mmc", "property": "relaxed structure and ground state", "method": {"name": "LAK", "program": "VASP 6.6.1", "in_general": "The crystal is relaxed with density functional theory in VASP, a plane-wave PAW code, using LAK, a meta-GGA functional, with spin. DFT starts from a learned potential's guess (PET-MAD or PET-OMat) where that lies near the starting structure, and from the starting structure too where the guess goes far. A few collinear magnetic orders are tried wherever a moment survives, and the relaxation keeps the starting symmetry unless such an order lowers it. All this is at 0 K, for perfectly ordered crystals, without zero-point energy, spin–orbit coupling, a Hubbard U or long-range dispersion forces. VASP gives the energies, forces and stresses, and our own optimiser moves the atoms and the cell, with the stress corrected for the finite cutoff.", "caveats": ["Two forms have this group. This is β, with some Ta in trigonal prisms of C, and α is calculated apart."]}, "structure": {"cell": {"a": 3.106, "c": 24.735}, "sites": [["Ta", "4f", "1/3", "2/3", 0.0546], ["Ta", "4f", "1/3", "2/3", 0.6594], ["Al", "2c", "1/3", "2/3", 0.25], ["C", "2a", 0, 0, 0], ["C", "4e", 0, 0, 0.1103]], "relaxed_in": "LAK", "starting_structure": "a calculated one from the Materials Project", "before_relaxation": {"space_group": "P6_3/mmc", "cell": {"a": 3.108, "c": 24.682}, "sites": [["Ta", "4f", "1/3", "2/3", 0.0546], ["Ta", "4f", "1/3", "2/3", 0.6592], ["Al", "2c", "1/3", "2/3", 0.25], ["C", "2a", 0, 0, 0], ["C", "4e", 0, 0, 0.1103]]}}, "values": {"volume_Å3_per_atom": 12.92, "density_g_per_cm3": 12.64, "formation_energy_eV_per_atom": -0.522, "band_gap_eV": 0.0, "magnetic_order": "none"}, "notes_on_the_results": {"notes": ["Relaxed Ta₄AlC₃: space group P6_3/mmc, 16 atoms in the primitive cell, 12.92 Å³ per atom, 12.64 g/cm³", "Neighbours: Ta1 has 6 C (3 at 2.25 and 3 at 2.26 Å) and 12 Ta (6 at 3.11, 3 at 3.15 and 3 at 3.24 Å) [TaC₆ trigonal prism]. Ta2 has 3 C at 2.17 Å, 3 Al at 2.87 Å and 9 Ta (6 at 3.11 and 3 at 3.15 Å). Al has 6 Ta at 2.87 Å and 6 Al at 3.11 Å [anticuboctahedron]. C1 has 6 Ta at 2.25 Å. C2 has 6 Ta (3 at 2.17 and 3 at 2.26 Å).", "Formation energy: −0.522 eV per atom, from bcc Ta (space group Im-3m), fcc Al (space group Fm-3m) and graphite (space group P6_3/mmc).", "Magnetism: no moments survive from a start with parallel spins.", "Band gap (LAK): none, so it is a metal. Its electrons could fill whole bands, but these overlap the next by at least 1.78 eV. The density of states at the Fermi level, averaged over about 0.1 eV, is 0.23 per eV per atom."]}, "run_times": {"this_calculation": ["The learned potential PET-MAD, first guess at the structure, which DFT may not use (16 atoms): 8 s on 4 vCPUs (AMD EPYC).", "VASP, LAK single point, 2 runs (16 atoms): 5.1 min (36 k-points, spin-polarised, light settings) and 11 min (338 k-points) on 4 vCPUs (Intel Xeon).", "The learned potential PET-OMat, finite-difference Hessian to precondition DFT's relaxation, 2 runs (16 atoms): 8 to 9 s each on 4 vCPUs (AMD EPYC).", "VASP, LAK relaxation, 2 runs (16 atoms): 7.5 min (200 k-points, 5 steps) and 8.9 min (338 k-points, 3 steps) on 16 vCPUs (AMD EPYC).", "VASP, LAK single point, with its SCF unconverged, 2 runs (16 atoms, 200 k-points, spin-polarised, light settings): 28 to 29 min each on 4 vCPUs (Intel Xeon).", "VASP, check of an input that wasn't run, unfinished: 1 s on 4 vCPUs (Intel Xeon).", "VASP, LAK single point with band energies (16 atoms, 338 k-points, bands at 90 k-points): 18 min on 16 vCPUs (AMD EPYC).", "Together these used 14 vCPU-hours."]}}